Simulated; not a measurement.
{"formula": "Ac2AgSbO6", "space_group": "C2/m", "property": "refractive index and optical absorption", "method": {"name": "r²SCAN by independent particles, moved to HSE06's gap, without excitons, local fields, phonons or spin–orbit coupling", "program": "dft", "known_error": "In our tests on 54 crystals with direct gaps over 1.2 eV, it missed the refractive index measured below the gap by 3% on average, while Abbe numbers were about a quarter too high, and absorption near the edge was often only half the measured."}, "notes": ["If p, d or f levels of Sb form a band edge, spin–orbit coupling mixes them, which can brighten a weak or forbidden transition, though not one that parity forbids, and can shrink the spread between polarisations.", "The onsets share the error of HSE06's gap. In our tests on 80 compounds of Cu or Ag, HSE06 missed the measured gap by 0.35 eV on average, and was usually too narrow.", "The remaining notes are on the crystal's structure and ground state.", "r²SCAN puts Cu's and Ag's filled d levels too high, so such a compound's gap is typically 0.8 to 1.5 eV too narrow, and can close."], "values": {"refractive_index_at_long_wavelengths": 2.03, "electronic_permittivity": 4.12, "refractive_index_at_589_nm": 2.07, "refractive_index_at_589_nm_by_polarisation": {"along b": 2.06, "at 10° from a": 2.06, "at 22° from c": 2.1}, "birefringence_at_long_wavelengths": 0.037, "birefringence_at_589_nm": 0.04, "abbe_number": 32, "onset_of_direct_absorption_at_1_per_μm_eV": 3.95, "onset_above_band_gap_eV": 1.21, "onset_of_direct_absorption_at_10_per_μm_eV": 4.98, "direct_absorption_at_589_nm_per_μm": 0, "efficiency_of_an_ideal_solar_cell_0.5_μm_thick_by_direct_absorption_percent": 1.0}, "structure": {"cell": {"a": 10.304, "b": 5.773, "c": 6.035, "beta": 122.08}, "sites": [["Ag", "2a", 0, 0, 0], ["Ac", "4i", 0.2466, 0, 0.7329], ["Sb", "2d", 0, 0.5, 0.5], ["O", "4i", 0.29, 0, 0.1778], ["O", "8j", 0.0706, 0.2608, 0.3504]], "relaxed_in": "r²SCAN", "starting_structure": "a calculated one from the Open Quantum Materials Database"}, "ground_state": {"method": "r²SCAN", "program": "dft", "energy_above_hull_meV_per_atom": 35, "magnetic_order": "none"}, "notes_on_the_results": {"notes": ["Every transition is moved up by 0.98 eV, which makes the least direct gap 2.76 eV, as in HSE06. The band gap in HSE06 is 2.74 eV, and without phonons nothing is absorbed between the two.", "The transition across r²SCAN's least direct gap, at Γ, is forbidden or nearly so: its Kane energy 2|p|²/m is under 0.01 eV. The first transition at that point whose mean Kane energy is 1 eV or more lies 1.84 eV higher.", "Direct absorption that is under 1 per μm, but can still matter in a thick piece, begins at the least direct gap of 2.76 eV.", "Some polarisation reaches 1 per μm at 3.87 eV, and at 4.09 eV all of them do, a spread of 0.22 eV. The first polarisation lies at 61° from c and the last at 17° from c, 78° apart.", "Sunlight (AM1.5G) offers 3.7 mA/cm² above the band gap of 2.74 eV, of which a film 500 nm thick on a mirror, with no reflection at its front, absorbs 0.5. With only the radiative loss of a perfect absorber with that gap, a film's efficiency would be 1.0%."]}, "run_times": {"this_property": ["HSE06 single point with band energies (10 atoms, 4×4×4 k-mesh, bands at 1 k-point): 25 s on 16 vCPUs (Intel Xeon).", "r²SCAN single point with independent-particle optics, 2 runs (10 atoms, 120 k-points): 27 s (1 k-point for the optics, 40 empty bands) and 7.8 min (57 empty bands, k·p interpolation between the k-points) on 4 vCPUs (Intel Xeon).", "Together these used 40 vCPU-minutes."]}}